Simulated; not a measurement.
{"formula": "CaAs2O6", "space_group": "P-31m", "property": "vacancy", "of": {"defect": "O vacancy", "charge": 0}, "method": {"name": "r²SCAN supercell, relaxed in a fixed cell", "program": "dft", "known_error": "In 25 pure metals the vacancy's energy was 0.3 eV from the measured one on average and up to 1.1 eV off, and O's in twelve oxides 0.8 eV and up to 1.9; no alloy or metallic compound was checked, and of magnetic compounds only two oxides, whose O vacancies were 0.3 and 0.9 eV too high."}, "notes": ["It is in a supercell of 108 atoms that repeats every 10.9 Å.", "In the compound the chemical potential of O is at most its element's, and wherever it is lower, the vacancy costs less by as much.", "Only the neutral defect was calculated, though in a crystal with a gap a charged one may cost less.", "The remaining notes are on the crystal's structure and ground state.", "The gap in r²SCAN is typically 20 to 30% too narrow, by our tests."], "values": {"formation_energy_with_its_atom_put_in_its_element_eV": 4.18, "the_same_with_no_atom_moved_eV": 4.58, "element_as": "O₂ molecules", "change_of_net_moment_muB": 0.0}, "structure": {"cell": {"a": 4.841, "c": 5.098}, "sites": [["Ca", "1a", 0, 0, 0], ["As", "2d", "1/3", "2/3", 0.5], ["O", "6k", 0.3769, 0, 0.2981]], "relaxed_in": "r²SCAN", "starting_structure": "a calculated one from the Materials Project"}, "ground_state": {"method": "r²SCAN", "program": "dft", "energy_above_hull_meV_per_atom": 0, "magnetic_order": "none"}, "notes_on_the_results": {"notes": ["Relaxing moves the nearest atoms: 2 As by 0.06 Å inwards.", "The crystal's gap in r²SCAN is 4.49 eV, and the vacancy leaves 2.0 electrons in it, about 1.5 eV above the valence band, and 2.0 empty states in it, about 3.9 eV above the valence band.", "A learned potential (PET-OMat) gave DFT its first guess. It also pushed the atoms around this vacancy to look for other minima, and the lowest that it reached in that way led DFT to the same energy as another starting structure."]}, "run_times": {"this_property": ["The learned potential PET-OMat, relaxations of a supercell with a vacancy (107 atoms, 1 defect position): 72 s on 16 vCPUs (AMD EPYC).", "r²SCAN relaxation in a fixed cell, 3 runs (2×2×2 k-mesh): from 81 s (107 atoms, 6 steps) to 5.4 min (107 atoms, 9 steps) on 4 vCPUs, summing to 10 min.", "r²SCAN single point, 8 runs: from 5 s (9 atoms, 96 k-points) to 8.0 min (107 atoms, 2×2×2 k-mesh, spin-polarised) on 4 vCPUs, summing to 20 min.", "Together these used 2.4 vCPU-hours.", "Its runs, timed or not, include those on the perfect crystal, but not any shared ones behind its element's energy."]}}